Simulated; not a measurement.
{"material": "ZnO with Mg on 50% of the cation sites, with the dopants in quasi-random arrangement 4, stress-free", "series": ["ZnO with 24 Mg on cation sites, in a cell of 48 formula units, stress-free: the dopants' arrangement changes", "ZnO with n Mg on cation sites, in a cell of 48 formula units, with the dopants in quasi-random arrangement 4, stress-free: the number n changes"], "method": "Plane-wave PAW DFT in our DFT code, with static nuclei, in a neutral periodic cell of 48 formula units, Zn24Mg24O48. Structures were searched with the learned potential PET-MAD, which also proposed the steps, and relaxed on r²SCAN+rVV10's forces at the k-point (¼, ¼, ¼). Values in r²SCAN, PBEsol and LDA are each relaxed again in that functional, on its own lattice, and HSE06's are single points on the r²SCAN+rVV10 structures. Energies, gaps and charges are taken on four k-points that include Γ, after a search for lower electronic states, which also tries spin in the main method, and in the others if the gap is narrow. A gap is between the last filled and the first empty level there, a defect's included. The smooth cutoff is centred at 570 eV, or 510 eV in HSE06. The cell's size and c/a are free, and it keeps its hexagonal shape. The cations are in one fixed quasi-random arrangement. VASP 6.6.1 repeated the r²SCAN+rVV10 points at (¼, ¼, ¼) and 600 eV. Coordinations are Hoppe's effective ones, with their weighted bond lengths. The dopants' and vacancies' sites aren't searched again in the reversed state, so it can differ in energy. Uniform reversal is a climbing elastic band on which the columns of atoms along c are held in step. The atoms are otherwise free. A barrier is its top over the starting state. That top wasn't tested for a second unstable direction, so a lower way may lie beside it. The polarisation is half the charge that a reversal moves along c, by Berry phases. Those phases, and the images' and the reversed state's energies, are at (¼, ¼, ¼). The steepest slope is the field along c at which the band's own path would run downhill throughout. Nothing is relaxed in a field, so it only estimates the intrinsic coercive field. Real films switch by nuclei and moving walls, at lower fields. The free path holds no atoms, and its barrier depends on the cell's size. It was searched with PET-MAD, on which its way between the saddles rests. The other methods have only the saddle that is highest in the main one.", "known_errors": ["The checks against measurements give mean differences, for r²SCAN+rVV10 unless another method is named. Our marks were set beforehand. A value's is in brackets, and changes between compositions or stresses have to be within 50% of their size, with 80% going the right way.", "The polarisation, against the remanent one of AlScN, AlBN, AlYN, AlGdN, GaScN and ZnMgO films: 7% off on 15 values (mark 10%); the changes are 37% off; 6 of 6 go the right way. This met our marks.", "The steepest slope of a uniform reversal's energy against its polarisation, in stress-free cells, against alloy films' coercive fields: 4.0 times as large on 9 values (mark 50%). This missed our marks. In clamped AlScN it's 6 times. Films switch by nuclei and moving walls.", "That slope's relative changes, against those of coercive fields: the changes are 39% off; 12 of 14 go the right way. This met our marks.", "Barriers have no measured values. Other dopants weren't checked, nor the effects of vacancies.", "VASP's r²SCAN+rVV10 differs by 1% on 6 barriers (of 228 meV per formula unit on average).", "In undoped crystals, on 24 barriers (of 409 meV per formula unit on average), the differences from the RPA are 3% for r²SCAN+rVV10, 4% for r²SCAN, 8% for PBEsol, 4% for LDA and 2% for HSE06.", "The free path is searched twice, the second time harder, and the lower sound one is kept. ", "Our DFT code warns that the Berry phases' mesh is coarse, but 2×2×4 k-points changed 7 polarisations by 0.2% at most.", "Another quasi-random arrangement of the dopants changed 12 uniform barriers by 4% on average, and 19 meV per formula unit at most."], "starting_state": {"r²SCAN+rVV10": {"a_A": 3.247, "c_A": 5.131, "c_over_a": 1.58, "mean_u": 0.3855, "least_and_most_buckling_of_a_column_A": [0.58, 0.59], "volume_per_cation_site_A3": 23.43, "by_element": {"Zn": {"coordination": 4.0, "bond_A": 1.973, "bader_charge_e": 1.27}, "Mg": {"coordination": 4.0, "bond_A": 1.963, "bader_charge_e": 1.73}, "O": {"coordination": 4.0, "bond_A": 1.968, "bader_charge_e": -1.5}}}, "gap_eV": {"r²SCAN+rVV10": 2.42, "HSE06": 3.71}}, "uniform_reversal": {"by the layered hexagonal structure": {"motion": "Each buckled layer flattens, and buckles the other way.", "barrier_meV_per_formula_unit": {"r²SCAN+rVV10": 31.1, "r²SCAN": 37.7, "PBEsol": 35.4, "LDA": 31.6, "HSE06": 45.4, "r²SCAN+rVV10 in VASP": 31.6}, "polarisation_uC_per_cm2": {"r²SCAN+rVV10": 80.5, "r²SCAN": 80.3, "PBEsol": 80.5, "LDA": 82.5}, "steepest_slope_as_a_field_there_and_back_MV_per_cm": {"r²SCAN+rVV10": [9.2, 9.2], "r²SCAN": [10.3, 10.3], "PBEsol": [9.4, 9.5], "LDA": [9.1, 9.2]}, "reversed_state's_energy_meV_per_formula_unit": {"r²SCAN+rVV10": 0.3, "r²SCAN": 0.3, "PBEsol": 0.4, "LDA": 0.4}, "r²SCAN+rVV10": {"anions'_mean_travel_against_the_cations_A": 1.175, "effective_charge_of_an_anion_over_that_travel_e": -2.0, "images": {"charge_switched_uC_per_cm2": [0.0, 6.5, 14.3, 24.4, 37.4, 58.3, 80.5, 102.7, 123.7, 136.8, 146.8, 154.6, 161.1], "energy_meV_per_formula_unit": [0.0, 4.8, 15.2, 25.9, 30.5, 21.3, 6.1, 21.7, 31.2, 26.4, 15.6, 5.1, 0.3], "largest_force_left_eV_per_A": 0.04}}, "top": {"r²SCAN+rVV10": {"a_A": 3.371, "c_A": 4.616, "c_over_a": 1.369, "mean_u": 0.5574, "least_and_most_buckling_of_a_column_A": [-0.27, -0.26], "volume_per_cation_site_A3": 22.71, "by_element": {"Zn": {"coordination": 4.0, "bond_A": 1.984, "bader_charge_e": 1.28}, "Mg": {"coordination": 4.2, "bond_A": 1.99, "bader_charge_e": 1.74}, "O": {"coordination": 4.1, "bond_A": 1.988, "bader_charge_e": -1.51}}}, "gap_eV": {"r²SCAN+rVV10": 2.54, "HSE06": 3.77}}}}, "lowest_free_path_found": {"search": "PET-MAD relaxed 10 paths, towards 1 reversed state. The one that was kept, by its r²SCAN+rVV10 top, began as the route by the layered hexagonal structure, taken as a moving front. It has 2 high summits in PET-MAD, of which r²SCAN+rVV10 refined 1.", "barrier_meV_per_formula_unit": {"r²SCAN+rVV10": 31.0, "r²SCAN": 37.6, "PBEsol": 35.3, "LDA": 31.4, "HSE06": 45.4, "r²SCAN+rVV10 in VASP": 31.5}, "note": "Its columns are in step at its top, as at a saddle of uniform reversal, though a single atom can lead the motion there.", "r²SCAN+rVV10": {"barrier_eV_per_cell": 1.49, "columns_at_the_top": {"under a fifth of the way": 0, "on their way": 24, "over four fifths of the way": 0}}, "top": {"r²SCAN+rVV10": {"a_A": 3.371, "c_A": 4.614, "c_over_a": 1.369, "mean_u": 0.5572, "least_and_most_buckling_of_a_column_A": [-0.27, -0.25], "volume_per_cation_site_A3": 22.7, "by_element": {"Zn": {"coordination": 4.0, "bond_A": 1.983, "bader_charge_e": 1.28}, "Mg": {"coordination": 4.2, "bond_A": 1.992, "bader_charge_e": 1.74}, "O": {"coordination": 4.1, "bond_A": 1.988, "bader_charge_e": -1.51}}}, "gap_eV": {"r²SCAN+rVV10": 2.54, "HSE06": 3.77}}}, "changes": {"from": "ZnO with Mg on 50% of the cation sites, stress-free", "the barrier to uniform reversal by the layered hexagonal structure, in meV per formula unit": {"r²SCAN+rVV10": 0.1, "r²SCAN": 0.1, "PBEsol": 0.0, "LDA": -0.1, "HSE06": 0.0, "methods_agree_on_the_sign": "too close to tell"}, "the barrier on the lowest free path found, in meV per formula unit": {"r²SCAN+rVV10": 0.0, "r²SCAN": 0.1, "PBEsol": 0.0, "LDA": -0.2, "HSE06": 0.2, "methods_agree_on_the_sign": "too close to tell"}, "the polarisation that reverses by the layered hexagonal structure, in μC/cm²": {"r²SCAN+rVV10": -0.1, "r²SCAN": -0.3, "PBEsol": -0.1, "LDA": -0.2, "methods_agree_on_the_sign": "too close to tell"}}, "r²SCAN+rVV10_structure_at_the_top_by_the_layered_hexagonal_structure": {"cell_A": [[10.112, 0.0, 0.0], [0.0, 11.676, 0.0], [0.0, 0.0, 9.231]], "fractional_positions": {"Zn": "0.9976 0.9998 0.9606; 0.0035 0.1670 0.2051; 0.1639 0.4157 0.1973; 0.0034 0.0017 0.4551; 0.9964 0.1675 0.7088; 0.1630 0.7528 0.9466; 0.0030 0.6690 0.2066; 0.1675 0.9150 0.2056; 0.9960 0.6664 0.7079; 0.1653 0.9202 0.7091; 0.5021 0.2505 0.4484; 0.3381 0.1672 0.6992; 0.5051 0.7523 0.9601; 0.3301 0.6713 0.1980; 0.3291 0.5017 0.4481; 0.4957 0.7469 0.4544; 0.4995 0.9135 0.7006; 0.6671 0.9964 0.9473; 0.8326 0.2470 0.4477; 0.8351 0.4138 0.6991; 0.8312 0.7512 0.9634; 0.8363 0.7489 0.4523; 0.6677 0.6684 0.7009; 0.8363 0.9145 0.7001", "Mg": "0.1688 0.2463 0.9497; 0.1660 0.2536 0.4647; 0.1691 0.4192 0.7154; 0.9961 0.5002 0.9578; 0.0034 0.5005 0.4565; 0.1666 0.7503 0.4694; 0.3353 0.0009 0.9593; 0.4970 0.2490 0.9643; 0.3311 0.1666 0.2137; 0.5022 0.4175 0.2065; 0.3316 0.9987 0.4555; 0.4947 0.4152 0.7064; 0.3344 0.4999 0.9647; 0.5022 0.9160 0.2138; 0.3359 0.6645 0.7165; 0.8346 0.2514 0.9659; 0.6664 0.1609 0.2006; 0.8321 0.4177 0.2134; 0.6667 0.0005 0.4661; 0.6663 0.1694 0.7137; 0.6687 0.4998 0.9498; 0.6667 0.6642 0.2130; 0.8326 0.9180 0.2151; 0.6655 0.4984 0.4627", "O": "0.0022 0.0007 0.2340; 0.1659 0.2533 0.2435; 0.9985 0.1679 0.4871; 0.1678 0.4193 0.4964; 0.9973 0.0006 0.7386; 0.1689 0.2484 0.7286; 0.0025 0.1670 0.9839; 0.1641 0.4142 0.9739; 0.0018 0.5011 0.2354; 0.1677 0.7505 0.2493; 0.9989 0.6655 0.4875; 0.1668 0.9184 0.4894; 0.9974 0.4996 0.7367; 0.1659 0.7507 0.7242; 0.0012 0.6676 0.9842; 0.1672 0.9168 0.9827; 0.3333 0.9988 0.2361; 0.5021 0.2494 0.2252; 0.3346 0.1665 0.4747; 0.4955 0.4162 0.4839; 0.3362 0.0009 0.7367; 0.4988 0.2503 0.7447; 0.3309 0.1658 0.9956; 0.5034 0.4173 0.9865; 0.3317 0.5015 0.2215; 0.4982 0.7479 0.2334; 0.3336 0.6641 0.4971; 0.4979 0.9149 0.4783; 0.3349 0.4998 0.7484; 0.5030 0.7501 0.7381; 0.3314 0.6705 0.9748; 0.5019 0.9182 0.9936; 0.6666 0.0001 0.2494; 0.8318 0.2476 0.2241; 0.6663 0.1694 0.4920; 0.8357 0.4147 0.4747; 0.6675 0.9990 0.7217; 0.8329 0.2519 0.7467; 0.6665 0.1632 0.9800; 0.8317 0.4185 0.9952; 0.6656 0.4990 0.2445; 0.8342 0.7496 0.2323; 0.6671 0.6673 0.4780; 0.8361 0.9162 0.4775; 0.6662 0.4990 0.7259; 0.8315 0.7510 0.7406; 0.6670 0.6639 0.9932; 0.8312 0.9178 0.9953"}}, "run_times": ["one route's r²SCAN+rVV10 relaxations and elastic bands in our DFT code, with starts and steps from PET-MAD (96 atoms): 960 s on 8 vCPUs (Intel Xeon).", "a search for paths with PET-MAD, and its r²SCAN+rVV10 saddles in our DFT code, 2 runs (96 atoms): 3,453 to 4,147 s each on 16 vCPUs (Intel Xeon).", "r²SCAN+rVV10 single points in our DFT code, with a search for lower electronic states and Bader charges (96 atoms): 696 s on 8 vCPUs (AMD EPYC).", "the phases, bands and saddle relaxed again in r²SCAN, in our DFT code, with steps from PET-MAD (96 atoms): 420 s on 8 vCPUs (Intel Xeon).", "r²SCAN single points in our DFT code, with a search for lower electronic states (96 atoms): 115 s on 8 vCPUs (AMD EPYC).", "the phases, bands and saddle relaxed again in PBEsol, in our DFT code, with steps from PET-MAD (96 atoms): 798 s on 8 vCPUs (Intel Xeon).", "PBEsol single points in our DFT code, with a search for lower electronic states (96 atoms): 279 s on 8 vCPUs (Intel Xeon).", "the phases, bands and saddle relaxed again in LDA, in our DFT code, with steps from PET-MAD (96 atoms): 892 s on 8 vCPUs (Intel Xeon).", "LDA single points in our DFT code, with a search for lower electronic states (96 atoms): 108 s on 8 vCPUs (AMD EPYC).", "HSE06 single points in our DFT code, with a search for lower electronic states (96 atoms): 1,022 s on 16 vCPUs (AMD EPYC).", "r²SCAN+rVV10 single points in our DFT code, with a search for lower electronic states and Berry phases (96 atoms): 310 s on 8 vCPUs (Intel Xeon).", "r²SCAN single points in our DFT code, with a search for lower electronic states and Berry phases (96 atoms): 249 s on 8 vCPUs (Intel Xeon).", "PBEsol single points in our DFT code, with a search for lower electronic states and Berry phases (96 atoms): 172 s on 8 vCPUs (AMD EPYC).", "LDA single points in our DFT code, with a search for lower electronic states and Berry phases (96 atoms): 283 s on 8 vCPUs (Intel Xeon)."]}